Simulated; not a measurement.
{"material": "amorphous Hf₁O₁.₇₁N₀.₁₉ on GaSb", "family": "amorphous insulators on silicon, germanium and other cubic channels", "design": {"channel": "GaSb", "host": "Hf", "guest": "Hf", "share": 0.3, "nitrogen": 0.1}, "what": "one periodic stack of amorphous Hf₁O₁.₇₁N₀.₁₉ and GaSb(001), with two interfaces", "formula": "Ga48Hf53N12O100Sb40", "method": "A stack is periodic, with two abrupt interfaces on GaSb(001), and has no native oxide, interlayer, hydrogen or fixed charge. Both of the channel's faces end in Ga. The insulator has just enough extra anions to take the electrons of the faces' cut bonds. The insulator was melted and quenched between the faces by the learned potential PET-MAD, with every mass set to 25 u, under restraints that keep the channel whole, its back bonds free of anions, the anions apart and the film unpolarised. Then r²SCAN relaxed it for up to about eight steps at one k-point, with the channel's inner planes held, and lined up the two sides by the potentials at their atoms. The insulator's edges are medians over 6 cells of the glass alone, which PET-MAD quenched and r²SCAN relaxed. They are from PBE0 with 1/ε∞ of exact exchange, in one snapshot of PET-MAD's zero-point and 300 K vibrations. The channel's edges are HSE06's at r²SCAN's lattice, with the valence edge raised as spin–orbit coupling raises r²SCAN's. The code is our DFT code, but for the channel's lattice and spin–orbit shift and the glass's ε∞, which are VASP's.", "check_against_measurements": {"summary": "This method failed its check, against internal photoemission from one group on 12 channels and photoemission from seven groups on silicon. Between channels, a change in the insulator's conduction edge over the channel's valence edge was 0.68 eV off (root mean square), where 0.5 was allowed and predicting no change gives 0.70. A change of insulator was 0.69 eV off for electrons, against 0.64, and 0.87 for holes, against 0.92. Without silica, both were about twice as far off as predicting no change. Against internal photoemission, the conduction edges of insulators other than silica lay 0.5 eV too low on silicon, on average, and 0.5 eV too high on germanium. Barriers for holes were 0.7 eV too high on average, and Al₂O₃'s and HfO₂'s on silicon 0.9 to 2.3 eV too high. Nine of the alloy channels weren't compared, SiGe among them. The channel's gap, which the barrier for electrons subtracts, is unchecked, as are the density, the permittivity and the bonds.", "properties": {}}, "caveats": ["The potential feels no long-range field, and it sets where the ions near the interface end up, and so the interface's dipole. Melting eight pairs again in r²SCAN moved their mean barriers by up to 0.7 eV, and the standard errors leave that out.", "A stack has a gap if r²SCAN gives it over 0.3 eV at its one k-point. The others are averaged in, and the mean is unsound if they are the majority.", "By our own rule, a cell is partly crystallised if its cations' strongest Bragg peak is over half a perfect crystal's. Glassy ones have 0.15 to 0.4 of it, and some lie between.", "The hybrid's gaps of these glasses can miss those of real films by about 2 eV either way. Silica's is 9.9 eV against a measured 8.9 (Afanas'ev and Stesmans, 2000)."], "this_stack": {"electron_barrier_ev": 1.943, "hole_barrier_ev": 2.837, "r2scan_gap_at_one_k_point_ev": 1.088}, "mean_of_all_stacks": {"electron_barrier_ev": 2.028, "hole_barrier_ev": 2.752, "percent_with_a_gap": 90.0}, "partly_crystallised": false, "strongest_bragg_peak_of_the_cations": 0.231, "mean_atom_of_the_channel_faces": {"bonds_to_insulator_anions": 2.0, "bonds_to_insulator_cations": 0.188, "bonds_along_the_face": 0.0, "share_with_under_four_bonds": 0.0}, "largest_force_left_ev_angstrom": 0.124, "quench_ps": 13.8, "structure_from_learned_potential": {"lattice_angstrom": [[12.272, 0.0, 0.0], [0.0, 12.272, 0.0], [0.0, 0.0, 32.59]], "sites_fractional": [["Ga", 0.059, 0.0025, 0.4855], ["Ga", 0.2261, 0.2471, 0.4917], ["Ga", 0.0291, 0.5202, 0.4805], ["Ga", 0.2366, 0.7347, 0.4569], ["Ga", 0.5209, 0.0341, 0.4676], ["Ga", 0.7265, 0.2343, 0.4788], ["Ga", 0.5148, 0.5469, 0.4729], ["Ga", 0.7257, 0.7415, 0.4638], ["Sb", 0.1252, 0.3736, 0.4313], ["Sb", 0.3652, 0.1414, 0.4302], ["Sb", 0.126, 0.8876, 0.4194], ["Sb", 0.3815, 0.6246, 0.4178], ["Sb", 0.6232, 0.3837, 0.4307], ["Sb", 0.885, 0.1208, 0.437], ["Sb", 0.623, 0.8875, 0.4207], ["Sb", 0.8802, 0.6213, 0.4283], ["Ga", 0.997, 0.2478, 0.3822], ["Ga", 0.2586, 0.0107, 0.3771], ["Ga", 0.9959, 0.7507, 0.3779], ["Ga", 0.2471, 0.4923, 0.3777], ["Ga", 0.4989, 0.256, 0.3807], ["Ga", 0.762, 0.0098, 0.3792], ["Ga", 0.5037, 0.7566, 0.3745], ["Ga", 0.7512, 0.4993, 0.3796], ["Sb", 0.125, 0.125, 0.3295], ["Sb", 0.375, 0.375, 0.3295], ["Sb", 0.125, 0.625, 0.3295], ["Sb", 0.375, 0.875, 0.3295], ["Sb", 0.625, 0.125, 0.3295], ["Sb", 0.875, 0.375, 0.3295], ["Sb", 0.625, 0.625, 0.3295], ["Sb", 0.875, 0.875, 0.3295], ["Ga", 0.0, 0.0, 0.2824], ["Ga", 0.25, 0.25, 0.2824], ["Ga", 0.0, 0.5, 0.2824], ["Ga", 0.25, 0.75, 0.2824], ["Ga", 0.5, 0.0, 0.2824], ["Ga", 0.75, 0.25, 0.2824], ["Ga", 0.5, 0.5, 0.2824], ["Ga", 0.75, 0.75, 0.2824], ["Sb", 0.125, 0.375, 0.2354], ["Sb", 0.375, 0.125, 0.2354], ["Sb", 0.125, 0.875, 0.2354], ["Sb", 0.375, 0.625, 0.2354], ["Sb", 0.625, 0.375, 0.2354], ["Sb", 0.875, 0.125, 0.2354], ["Sb", 0.625, 0.875, 0.2354], ["Sb", 0.875, 0.625, 0.2354], ["Ga", 0.0, 0.25, 0.1883], ["Ga", 0.25, 0.0, 0.1883], ["Ga", 0.0, 0.75, 0.1883], ["Ga", 0.25, 0.5, 0.1883], ["Ga", 0.5, 0.25, 0.1883], ["Ga", 0.75, 0.0, 0.1883], ["Ga", 0.5, 0.75, 0.1883], ["Ga", 0.75, 0.5, 0.1883], ["Sb", 0.125, 0.125, 0.1412], ["Sb", 0.375, 0.375, 0.1412], ["Sb", 0.125, 0.625, 0.1412], ["Sb", 0.375, 0.875, 0.1412], ["Sb", 0.625, 0.125, 0.1412], ["Sb", 0.875, 0.375, 0.1412], ["Sb", 0.625, 0.625, 0.1412], ["Sb", 0.875, 0.875, 0.1412], ["Ga", 0.0122, 0.9865, 0.0946], ["Ga", 0.2558, 0.2464, 0.094], ["Ga", 0.992, 0.5056, 0.094], ["Ga", 0.2507, 0.7484, 0.0899], ["Ga", 0.5013, 0.9997, 0.0921], ["Ga", 0.753, 0.2486, 0.0943], ["Ga", 0.4966, 0.5003, 0.0923], ["Ga", 0.7513, 0.7466, 0.0912], ["Sb", 0.1222, 0.3743, 0.0535], ["Sb", 0.3772, 0.1237, 0.0426], ["Sb", 0.1309, 0.8746, 0.0383], ["Sb", 0.3692, 0.6169, 0.0408], ["Sb", 0.6279, 0.374, 0.0471], ["Sb", 0.8798, 0.1099, 0.0526], ["Sb", 0.6257, 0.8757, 0.0439], ["Sb", 0.8642, 0.6117, 0.0415], ["Ga", 0.0278, 0.2175, 0.0124], ["Ga", 0.2395, 0.0296, 0.9892], ["Ga", 0.9814, 0.7489, 0.9964], ["Ga", 0.2242, 0.4892, 0.9978], ["Ga", 0.511, 0.2491, 0.9981], ["Ga", 0.7898, 0.9706, 0.9998], ["Ga", 0.52, 0.7273, 0.9972], ["Ga", 0.698, 0.5142, 0.9903], ["O", 0.3912, 0.5486, 0.9121], ["Hf", 0.8935, 0.8178, 0.5522], ["O", 0.119, 0.797, 0.5929], ["O", 0.857, 0.4224, 0.6044], ["Hf", 0.6332, 0.1801, 0.7451], ["Hf", 0.926, 0.955, 0.8262], ["O", 0.0986, 0.4037, 0.9003], ["O", 0.2305, 0.6194, 0.5674], ["Hf", 0.316, 0.5937, 0.8572], ["O", 0.4946, 0.4384, 0.593], ["N", 0.2114, 0.5999, 0.6864], ["O", 0.8067, 0.0759, 0.9564], ["O", 0.3284, 0.6406, 0.7976], ["O", 0.6965, 0.9031, 0.9411], ["Hf", 0.668, 0.668, 0.5515], ["O", 0.674, 0.5738, 0.7482], ["O", 0.658, 0.1833, 0.8061], ["Hf", 0.3133, 0.4611, 0.6745], ["N", 0.2779, 0.9829, 0.9364], ["O", 0.9501, 0.1693, 0.5626], ["O", 0.7196, 0.0318, 0.7349], ["O", 0.7631, 0.3029, 0.5311], ["Hf", 0.8384, 0.0755, 0.6927], ["Hf", 0.5429, 0.642, 0.9115], ["Hf", 0.464, 0.7229, 0.6771], ["O", 0.7348, 0.4243, 0.9427], ["Hf", 0.23, 0.6667, 0.7445], ["O", 0.6918, 0.2865, 0.6176], ["Hf", 0.0847, 0.1362, 0.7795], ["O", 0.8748, 0.8555, 0.9822], ["O", 0.4242, 0.2521, 0.8006], ["Hf", 0.6852, 0.8742, 0.7525], ["O", 0.7823, 0.7772, 0.7235], ["O", 0.9746, 0.9735, 0.6874], ["O", 0.5888, 0.4931, 0.8936], ["O", 0.069, 0.127, 0.9078], ["Hf", 0.1606, 0.3563, 0.7471], ["O", 0.3012, 0.1651, 0.6034], ["O", 0.6234, 0.6473, 0.4899], ["O", 0.119, 0.5612, 0.9693], ["O", 0.2472, 0.2006, 0.7577], ["O", 0.0305, 0.5407, 0.8315], ["O", 0.2077, 0.1003, 0.8286], ["Hf", 0.5531, 0.3392, 0.8183], ["O", 0.7752, 0.9118, 0.8043], ["Hf", 0.8409, 0.0756, 0.5963], ["O", 0.5124, 0.246, 0.5622], ["O", 0.6143, 0.1409, 0.4927], ["O", 0.2621, 0.8032, 0.5061], ["O", 0.4863, 0.0915, 0.7378], ["O", 0.2251, 0.8446, 0.7386], ["O", 0.4914, 0.3521, 0.9549], ["O", 0.8666, 0.066, 0.8675], ["Hf", 0.4005, 0.9464, 0.727], ["O", 0.4588, 0.7739, 0.9441], ["O", 0.1829, 0.6392, 0.8839], ["Hf", 0.1836, 0.0244, 0.8845], ["O", 0.7607, 0.7925, 0.5172], ["O", 0.7004, 0.4597, 0.6859], ["O", 0.496, 0.3027, 0.8769], ["O", 0.369, 0.8881, 0.7881], ["Hf", 0.0644, 0.8648, 0.7206], ["N", 0.0732, 0.3155, 0.6012], ["O", 0.1264, 0.6393, 0.4843], ["O", 0.9263, 0.1242, 0.7993], ["N", 0.1224, 0.3064, 0.8089], ["O", 0.8927, 0.1942, 0.6492], ["O", 0.2616, 0.3761, 0.958], ["Hf", 0.3773, 0.2196, 0.7166], ["Hf", 0.8066, 0.2134, 0.8344], ["O", 0.0894, 0.1143, 0.6348], ["N", 0.0111, 0.4513, 0.5333], ["Hf", 0.0723, 0.9413, 0.6253], ["O", 0.7578, 0.2246, 0.7071], ["O", 0.7989, 0.7054, 0.5895], ["O", 0.3917, 0.8778, 0.6679], ["O", 0.3616, 0.6732, 0.6303], ["Hf", 0.057, 0.5779, 0.9149], ["Hf", 0.3759, 0.3073, 0.5927], ["O", 0.4322, 0.5327, 0.5191], ["N", 0.61, 0.626, 0.9702], ["O", 0.1564, 0.162, 0.9852], ["Hf", 0.5634, 0.0828, 0.5546], ["O", 0.3149, 0.4242, 0.8518], ["Hf", 0.5607, 0.4578, 0.7294], ["Hf", 0.6359, 0.3652, 0.5711], ["Hf", 0.8093, 0.7905, 0.9269], ["O", 0.0766, 0.9279, 0.8552], ["O", 0.5275, 0.6844, 0.5771], ["O", 0.146, 0.3898, 0.6841], ["O", 0.3287, 0.0763, 0.6871], ["O", 0.9428, 0.3919, 0.6806], ["N", 0.9276, 0.9376, 0.5941], ["O", 0.317, 0.3852, 0.7321], ["O", 0.6246, 0.7657, 0.8015], ["Hf", 0.3755, 0.385, 0.9116], ["O", 0.8539, 0.8503, 0.8747], ["O", 0.0227, 0.8742, 0.5164], ["O", 0.139, 0.7321, 0.7972], ["Hf", 0.1969, 0.8814, 0.8053], ["Hf", 0.1394, 0.7417, 0.5349], ["O", 0.7176, 0.1862, 0.8932], ["O", 0.9131, 0.5089, 0.8959], ["O", 0.2683, 0.2389, 0.8926], ["Hf", 0.7575, 0.516, 0.8839], ["Hf", 0.4599, 0.7518, 0.7883], ["O", 0.392, 0.6961, 0.732], ["O", 0.8983, 0.5486, 0.7448], ["O", 0.4857, 0.0351, 0.6056], ["Hf", 0.0007, 0.638, 0.7854], ["O", 0.4856, 0.985, 0.5188], ["O", 0.7062, 0.3661, 0.8536], ["Hf", 0.0451, 0.2621, 0.6606], ["N", 0.0696, 0.5609, 0.6229], ["Hf", 0.3954, 0.8918, 0.9075], ["O", 0.516, 0.9928, 0.8987], ["Hf", 0.9182, 0.3298, 0.5592], ["Hf", 0.626, 0.3207, 0.9158], ["Hf", 0.6517, 0.0532, 0.9235], ["O", 0.7182, 0.0462, 0.5616], ["O", 0.1352, 0.8316, 0.6658], ["O", 0.8818, 0.3518, 0.8048], ["O", 0.9103, 0.279, 0.8777], ["O", 0.4573, 0.5302, 0.6888], ["Hf", 0.4071, 0.5768, 0.5756], ["O", 0.1378, 0.117, 0.5136], ["Hf", 0.1436, 0.2717, 0.9345], ["Hf", 0.7486, 0.6345, 0.6961], ["O", 0.9766, 0.6778, 0.5515], ["Hf", 0.7902, 0.3421, 0.6619], ["O", 0.4457, 0.7124, 0.8595], ["O", 0.056, 0.2226, 0.7266], ["O", 0.9828, 0.2639, 0.9594], ["Hf", 0.0355, 0.5388, 0.6878], ["N", 0.0679, 0.9658, 0.7746], ["O", 0.7602, 0.0264, 0.6481], ["O", 0.7883, 0.5785, 0.824], ["Hf", 0.7876, 0.4701, 0.7785], ["O", 0.5948, 0.175, 0.9577], ["O", 0.6726, 0.3553, 0.7669], ["N", 0.7121, 0.6836, 0.8911], ["O", 0.5067, 0.469, 0.7878], ["O", 0.6948, 0.5141, 0.5587], ["Hf", 0.2805, 0.2585, 0.8285], ["O", 0.0426, 0.7028, 0.7258], ["O", 0.9595, 0.7034, 0.9396], ["O", 0.1206, 0.5196, 0.7535], ["Hf", 0.9069, 0.1575, 0.9188], ["Hf", 0.9136, 0.5808, 0.5992], ["O", 0.5278, 0.2926, 0.719], ["O", 0.2077, 0.9888, 0.5945], ["Hf", 0.0116, 0.3877, 0.8465], ["O", 0.2853, 0.8997, 0.8607], ["O", 0.9184, 0.7634, 0.8071], ["N", 0.2443, 0.3085, 0.5463], ["Hf", 0.1923, 0.6828, 0.6298], ["N", 0.5294, 0.8485, 0.7337], ["Hf", 0.1461, 0.4452, 0.5739], ["O", 0.294, 0.4547, 0.6101], ["O", 0.6184, 0.6889, 0.6685], ["Hf", 0.1485, 0.1666, 0.5762], ["Hf", 0.3446, 0.0146, 0.6292], ["O", 0.3667, 0.3011, 0.6595], ["Hf", 0.7664, 0.7498, 0.8332], ["O", 0.8865, 0.607, 0.6615]]}, "structure_after_r2scan": {"lattice_angstrom": [[12.272, 0.0, 0.0], [0.0, 12.272, 0.0], [0.0, 0.0, 32.59]], "sites_fractional": [["Ga", 0.0533, 0.9996, 0.4833], ["Ga", 0.22, 0.2425, 0.4893], ["Ga", 0.0236, 0.5207, 0.4787], ["Ga", 0.2349, 0.733, 0.4557], ["Ga", 0.5179, 0.0319, 0.4656], ["Ga", 0.7242, 0.2319, 0.4779], ["Ga", 0.5131, 0.5417, 0.4719], ["Ga", 0.7205, 0.7402, 0.4623], ["Sb", 0.1218, 0.3724, 0.4307], ["Sb", 0.3628, 0.1414, 0.4297], ["Sb", 0.1264, 0.8862, 0.4185], ["Sb", 0.3798, 0.6221, 0.4175], ["Sb", 0.624, 0.3817, 0.4302], ["Sb", 0.883, 0.1189, 0.4368], ["Sb", 0.6205, 0.8868, 0.4196], ["Sb", 0.8765, 0.6227, 0.4278], ["Ga", 0.996, 0.2463, 0.3815], ["Ga", 0.2584, 0.0104, 0.3764], ["Ga", 0.9951, 0.7502, 0.3776], ["Ga", 0.2456, 0.4905, 0.3774], ["Ga", 0.4984, 0.2562, 0.3803], ["Ga", 0.7613, 0.0081, 0.3786], ["Ga", 0.5014, 0.7546, 0.3741], ["Ga", 0.7506, 0.4988, 0.379], ["Sb", 0.125, 0.125, 0.3295], ["Sb", 0.375, 0.375, 0.3295], ["Sb", 0.125, 0.625, 0.3295], ["Sb", 0.375, 0.875, 0.3295], ["Sb", 0.625, 0.125, 0.3295], ["Sb", 0.875, 0.375, 0.3295], ["Sb", 0.625, 0.625, 0.3295], ["Sb", 0.875, 0.875, 0.3295], ["Ga", 0.0, 0.0, 0.2824], ["Ga", 0.25, 0.25, 0.2824], ["Ga", 0.0, 0.5, 0.2824], ["Ga", 0.25, 0.75, 0.2824], ["Ga", 0.5, 0.0, 0.2824], ["Ga", 0.75, 0.25, 0.2824], ["Ga", 0.5, 0.5, 0.2824], ["Ga", 0.75, 0.75, 0.2824], ["Sb", 0.125, 0.375, 0.2354], ["Sb", 0.375, 0.125, 0.2354], ["Sb", 0.125, 0.875, 0.2354], ["Sb", 0.375, 0.625, 0.2354], ["Sb", 0.625, 0.375, 0.2354], ["Sb", 0.875, 0.125, 0.2354], ["Sb", 0.625, 0.875, 0.2354], ["Sb", 0.875, 0.625, 0.2354], ["Ga", 0.0, 0.25, 0.1883], ["Ga", 0.25, 0.0, 0.1883], ["Ga", 0.0, 0.75, 0.1883], ["Ga", 0.25, 0.5, 0.1883], ["Ga", 0.5, 0.25, 0.1883], ["Ga", 0.75, 0.0, 0.1883], ["Ga", 0.5, 0.75, 0.1883], ["Ga", 0.75, 0.5, 0.1883], ["Sb", 0.125, 0.125, 0.1412], ["Sb", 0.375, 0.375, 0.1412], ["Sb", 0.125, 0.625, 0.1412], ["Sb", 0.375, 0.875, 0.1412], ["Sb", 0.625, 0.125, 0.1412], ["Sb", 0.875, 0.375, 0.1412], ["Sb", 0.625, 0.625, 0.1412], ["Sb", 0.875, 0.875, 0.1412], ["Ga", 0.013, 0.9857, 0.0944], ["Ga", 0.2572, 0.2445, 0.0941], ["Ga", 0.9939, 0.5041, 0.0934], ["Ga", 0.2502, 0.7472, 0.0892], ["Ga", 0.5014, 0.9996, 0.0925], ["Ga", 0.7543, 0.2483, 0.0944], ["Ga", 0.4954, 0.5007, 0.0922], ["Ga", 0.7519, 0.7462, 0.0914], ["Sb", 0.1259, 0.3724, 0.0522], ["Sb", 0.3736, 0.1183, 0.0424], ["Sb", 0.1274, 0.8722, 0.0371], ["Sb", 0.3676, 0.6143, 0.0394], ["Sb", 0.6266, 0.372, 0.0475], ["Sb", 0.8842, 0.1125, 0.0518], ["Sb", 0.6274, 0.8773, 0.0441], ["Sb", 0.8608, 0.6083, 0.0412], ["Ga", 0.0323, 0.218, 0.0106], ["Ga", 0.2364, 0.024, 0.9876], ["Ga", 0.9736, 0.7486, 0.9963], ["Ga", 0.2247, 0.4808, 0.9938], ["Ga", 0.5069, 0.2458, 0.0], ["Ga", 0.7917, 0.9723, 0.0014], ["Ga", 0.5194, 0.7309, 0.999], ["Ga", 0.692, 0.512, 0.9903], ["O", 0.38, 0.5793, 0.9173], ["Hf", 0.8878, 0.8151, 0.5503], ["O", 0.1152, 0.7972, 0.5911], ["O", 0.8509, 0.4216, 0.603], ["Hf", 0.6271, 0.1802, 0.7437], ["Hf", 0.9157, 0.9491, 0.8268], ["O", 0.0888, 0.3932, 0.8983], ["O", 0.2238, 0.6164, 0.5663], ["Hf", 0.3044, 0.6096, 0.8605], ["O", 0.4875, 0.438, 0.592], ["N", 0.203, 0.5984, 0.6859], ["O", 0.7976, 0.0715, 0.9565], ["O", 0.3211, 0.6522, 0.7998], ["O", 0.6879, 0.8948, 0.9377], ["Hf", 0.6609, 0.6688, 0.5499], ["O", 0.6644, 0.5714, 0.7479], ["O", 0.6481, 0.1823, 0.8051], ["Hf", 0.3055, 0.4616, 0.6728], ["N", 0.27, 0.9729, 0.9348], ["O", 0.9472, 0.1684, 0.5599], ["O", 0.7128, 0.0304, 0.733], ["O", 0.7577, 0.3016, 0.53], ["Hf", 0.8292, 0.074, 0.6899], ["Hf", 0.5386, 0.6529, 0.9142], ["Hf", 0.4558, 0.7194, 0.6768], ["O", 0.723, 0.4209, 0.9422], ["Hf", 0.2213, 0.6666, 0.7444], ["O", 0.6818, 0.2916, 0.6161], ["Hf", 0.0654, 0.1281, 0.7755], ["O", 0.8695, 0.8554, 0.9807], ["O", 0.4151, 0.2443, 0.8017], ["Hf", 0.6785, 0.8731, 0.7518], ["O", 0.7746, 0.7755, 0.7227], ["O", 0.964, 0.9701, 0.6846], ["O", 0.563, 0.4938, 0.8972], ["O", 0.0561, 0.1041, 0.9112], ["Hf", 0.1543, 0.3523, 0.7457], ["O", 0.2934, 0.1643, 0.6019], ["O", 0.6198, 0.6447, 0.4884], ["O", 0.1141, 0.5482, 0.9669], ["O", 0.2408, 0.1975, 0.7548], ["O", 0.0185, 0.5316, 0.8308], ["O", 0.1961, 0.0757, 0.8183], ["Hf", 0.5434, 0.3312, 0.8194], ["O", 0.766, 0.9071, 0.8036], ["Hf", 0.8372, 0.0745, 0.5938], ["O", 0.5057, 0.2458, 0.5596], ["O", 0.6096, 0.1406, 0.4904], ["O", 0.2589, 0.7995, 0.5054], ["O", 0.4811, 0.0915, 0.735], ["O", 0.2079, 0.8414, 0.7374], ["O", 0.4918, 0.3521, 0.9581], ["O", 0.8567, 0.0611, 0.8676], ["Hf", 0.3952, 0.9482, 0.7244], ["O", 0.4605, 0.7829, 0.9465], ["O", 0.164, 0.6416, 0.8838], ["Hf", 0.1797, 0.0224, 0.8845], ["O", 0.7549, 0.792, 0.5154], ["O", 0.6929, 0.4581, 0.6859], ["O", 0.4869, 0.3038, 0.8785], ["O", 0.3573, 0.8948, 0.7843], ["Hf", 0.0475, 0.857, 0.719], ["N", 0.0662, 0.3156, 0.599], ["O", 0.1224, 0.6376, 0.4825], ["O", 0.9143, 0.1214, 0.7991], ["N", 0.1141, 0.2961, 0.8072], ["O", 0.8838, 0.1943, 0.6463], ["O", 0.2649, 0.3728, 0.9506], ["Hf", 0.3717, 0.219, 0.7132], ["Hf", 0.7958, 0.2059, 0.8357], ["O", 0.08, 0.1133, 0.6329], ["N", 0.0054, 0.4491, 0.5314], ["Hf", 0.0649, 0.9394, 0.624], ["O", 0.7495, 0.2235, 0.7049], ["O", 0.7928, 0.7059, 0.5879], ["O", 0.3837, 0.8752, 0.6659], ["O", 0.3549, 0.6662, 0.63], ["Hf", 0.0442, 0.5698, 0.9146], ["Hf", 0.3698, 0.3051, 0.5908], ["O", 0.4297, 0.5269, 0.518], ["N", 0.6109, 0.6305, 0.9711], ["O", 0.1612, 0.1621, 0.9832], ["Hf", 0.5591, 0.083, 0.552], ["O", 0.3145, 0.4459, 0.8586], ["Hf", 0.5512, 0.4552, 0.73], ["Hf", 0.6275, 0.3663, 0.5687], ["Hf", 0.8015, 0.7845, 0.9267], ["O", 0.0673, 0.9254, 0.8528], ["O", 0.5195, 0.6839, 0.5748], ["O", 0.1392, 0.3873, 0.6829], ["O", 0.324, 0.0764, 0.6838], ["O", 0.9349, 0.39, 0.6788], ["N", 0.9231, 0.9367, 0.5915], ["O", 0.3103, 0.3821, 0.7297], ["O", 0.6134, 0.766, 0.8004], ["Hf", 0.3938, 0.418, 0.9122], ["O", 0.8466, 0.8413, 0.8737], ["O", 0.0179, 0.8704, 0.514], ["O", 0.1269, 0.7304, 0.796], ["Hf", 0.1832, 0.886, 0.8039], ["Hf", 0.1341, 0.74, 0.5331], ["O", 0.7021, 0.1764, 0.8918], ["O", 0.8988, 0.5023, 0.8946], ["O", 0.2384, 0.1933, 0.8849], ["Hf", 0.7431, 0.5091, 0.8848], ["Hf", 0.4492, 0.7598, 0.7874], ["O", 0.382, 0.6963, 0.7318], ["O", 0.8901, 0.5424, 0.7444], ["O", 0.4794, 0.0358, 0.6028], ["Hf", 0.9944, 0.6323, 0.7853], ["O", 0.4831, 0.9832, 0.5169], ["O", 0.6911, 0.3619, 0.8563], ["Hf", 0.0369, 0.2614, 0.6583], ["N", 0.0613, 0.5622, 0.6226], ["Hf", 0.3912, 0.884, 0.9046], ["O", 0.5068, 0.9904, 0.8974], ["Hf", 0.9132, 0.3294, 0.5578], ["Hf", 0.6172, 0.3095, 0.9177], ["Hf", 0.6424, 0.0459, 0.9237], ["O", 0.7147, 0.0474, 0.5589], ["O", 0.1221, 0.8257, 0.6645], ["O", 0.8676, 0.3461, 0.8058], ["O", 0.9013, 0.2704, 0.8781], ["O", 0.4488, 0.5299, 0.6892], ["Hf", 0.4008, 0.5753, 0.5739], ["O", 0.1342, 0.1146, 0.5113], ["Hf", 0.1458, 0.2638, 0.931], ["Hf", 0.7401, 0.6311, 0.6959], ["O", 0.9715, 0.6755, 0.5502], ["Hf", 0.7817, 0.3421, 0.6605], ["O", 0.4353, 0.734, 0.863], ["O", 0.046, 0.2184, 0.7239], ["O", 0.9857, 0.2597, 0.9575], ["Hf", 0.0268, 0.5371, 0.6868], ["N", 0.0449, 0.9588, 0.7719], ["O", 0.7529, 0.025, 0.645], ["O", 0.7704, 0.5707, 0.8242], ["Hf", 0.7785, 0.4666, 0.778], ["O", 0.5862, 0.1685, 0.9585], ["O", 0.6635, 0.3523, 0.766], ["N", 0.7031, 0.6779, 0.8903], ["O", 0.4971, 0.4601, 0.788], ["O", 0.6884, 0.515, 0.5571], ["Hf", 0.2651, 0.2263, 0.8231], ["O", 0.0315, 0.6943, 0.7244], ["O", 0.9507, 0.6951, 0.9406], ["O", 0.1161, 0.5148, 0.7535], ["Hf", 0.9036, 0.1502, 0.92], ["Hf", 0.9057, 0.5804, 0.5984], ["O", 0.5213, 0.2912, 0.717], ["O", 0.1999, 0.9889, 0.5927], ["Hf", 0.0013, 0.3787, 0.8456], ["O", 0.2762, 0.8991, 0.8583], ["O", 0.9043, 0.7518, 0.8058], ["N", 0.2379, 0.3068, 0.5441], ["Hf", 0.1845, 0.6824, 0.6289], ["N", 0.5214, 0.847, 0.7322], ["Hf", 0.1423, 0.4424, 0.571], ["O", 0.2868, 0.4509, 0.6086], ["O", 0.6104, 0.6858, 0.6681], ["Hf", 0.1414, 0.1647, 0.574], ["Hf", 0.3386, 0.0134, 0.6263], ["O", 0.3621, 0.3002, 0.6574], ["Hf", 0.7549, 0.7431, 0.8325], ["O", 0.8765, 0.605, 0.6606]]}, "definitions": "The barrier for holes is the channel's valence edge less the insulator's, and that for electrons is the insulator's conduction edge less the channel's. By our own rule, the glass's valence edge passes over one filled level for every 20 anions, which in oxides usually puts it 0.2 to 0.7 eV under the highest, and with nitrogen can put it further. Its conduction edge passes over up to as many empty levels that are spread over fewer than ten atoms.", "run_times": ["r²SCAN and HSE06 on the channel's crystal in our DFT code (8 atoms): 64 s on 16 vCPUs (AMD EPYC).", "melt, quench and vibrations of the glass with PET-MAD, 6 runs (99 atoms): 1,754 to 2,446 s each on 4 vCPUs (AMD EPYC).", "r²SCAN relaxation of the glass in our DFT code, 6 runs (99 atoms): 129 to 827 s each on 16 vCPUs (AMD EPYC, Intel Xeon).", "levels of the glass in our DFT code, once with HSE06 and twice with dielectric-dependent PBE0, 6 runs (99 atoms): 423 to 873 s each on 16 vCPUs (AMD EPYC, Intel Xeon).", "melt and quench of the insulator on the channel with PET-MAD, 10 runs (253 atoms): 480 to 1,538 s each on 16 vCPUs (AMD EPYC, Intel Xeon).", "r²SCAN relaxation of the stack in our DFT code, 10 runs (253 atoms): 360 to 1,052 s each on 16 vCPUs (AMD EPYC, Intel Xeon)."]}